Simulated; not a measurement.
{"material": "amorphous Si₀.₆Al₀.₄O₁.₈ on monolayer WSe₂", "family": "amorphous insulators on monolayer channels", "design": {"channel": "WSe2", "host": "Si", "guest": "Al", "share": 0.4, "nitrogen": 0}, "what": "one cell of amorphous Si₀.₆Al₀.₄O₁.₈", "formula": "Al16O72Si24", "method": "Quenched from the melt with the learned potential PET-MAD, which also gave the vibrations, and relaxed with its cell in r²SCAN (our DFT code). The gap with vibrations is from one snapshot, so its difference from the gap at rest is noisy. A gap is at Γ. It passes over one filled level for every 20 anions, and up to as many empty ones that are spread over fewer than ten atoms. The optical permittivity is from r²SCAN in VASP.", "check_against_measurements": {"summary": "This method failed its check, against 20 barriers for holes by photoemission on MoS₂ and WS₂ of one or more layers. A change of insulator was 1.31 eV off (root mean square), where 0.5 was allowed and predicting no change gives 1.28. The values were 1.0 eV off, and the worst, one each of TiO₂ and ZnO, 2.5 eV. Three changes of channel on silica were 0.95 eV off, against 0.57. Six conduction edges by internal photoemission were from 0.4 eV too low to 1.4 eV too high. These figures are from before hydrogen was tethered to the anions in the melt. The channel's gap, which the barrier for electrons subtracts, is unchecked, as are the density, the permittivity and the bonds.", "properties": {}}, "caveats": ["By our own rule, a cell is partly crystallised if its cations' strongest Bragg peak is over half a perfect crystal's. Glassy ones have 0.15 to 0.4 of it, and some lie between.", "The hybrid's gaps of these glasses can miss those of real films by about 2 eV either way. Silica's is 9.9 eV against a measured 8.9 (Afanas'ev and Stesmans, 2000)."], "quench_ps": 13.8, "partly_crystallised": false, "density_g_cm3": 2.361, "optical_permittivity_zz": 2.245, "gap_ev": {"r2scan": 5.086, "hse06": 6.182, "dielectric_dependent_pbe0": 8.949, "dielectric_dependent_pbe0_with_vibrations": 8.727}, "cations": {"Al": {"anions_around": 4.0, "median_bond_angstrom": 1.781}, "Si": {"anions_around": 4.0, "median_bond_angstrom": 1.618}}, "largest_force_left_ev_angstrom": 0.038, "structure_from_learned_potential": {"lattice_angstrom": [[11.677, 0.0, 0.0], [0.0, 11.677, 0.0], [0.0, 0.0, 11.677]], "sites_fractional": [["O", 0.9845, 0.7327, 0.498], ["O", 0.4902, 0.7254, 0.4491], ["O", 0.5037, 0.0993, 0.9692], ["Si", 0.8727, 0.1741, 0.8307], ["O", 0.1962, 0.4585, 0.9445], ["Si", 0.1414, 0.9317, 0.0147], ["Si", 0.7284, 0.3355, 0.9893], ["O", 0.6218, 0.8774, 0.5435], ["Si", 0.4691, 0.2357, 0.3051], ["O", 0.9634, 0.4442, 0.8654], ["O", 0.1529, 0.7686, 0.6431], ["O", 0.6068, 0.2892, 0.0386], ["O", 0.9519, 0.3244, 0.2934], ["O", 0.6663, 0.9491, 0.9697], ["O", 0.8268, 0.5281, 0.473], ["Si", 0.608, 0.8031, 0.4299], ["Al", 0.2456, 0.1964, 0.0645], ["Si", 0.7633, 0.9306, 0.872], ["O", 0.1218, 0.2935, 0.0456], ["Si", 0.5116, 0.4946, 0.2391], ["O", 0.5705, 0.7324, 0.1444], ["Al", 0.6042, 0.2182, 0.5651], ["Al", 0.7388, 0.5824, 0.3719], ["Si", 0.5302, 0.6461, 0.0418], ["O", 0.957, 0.7195, 0.2316], ["O", 0.0033, 0.537, 0.6414], ["O", 0.9304, 0.1296, 0.1346], ["O", 0.0017, 0.3418, 0.5241], ["Al", 0.025, 0.1679, 0.0355], ["O", 0.8421, 0.9021, 0.1467], ["O", 0.5489, 0.3361, 0.6262], ["O", 0.0362, 0.5307, 0.1243], ["Al", 0.9439, 0.5631, 0.7838], ["O", 0.15, 0.2677, 0.3763], ["O", 0.7515, 0.2257, 0.5005], ["O", 0.6253, 0.5203, 0.3065], ["Si", 0.5319, 0.9658, 0.9861], ["O", 0.4671, 0.3669, 0.268], ["Al", 0.2974, 0.5702, 0.5695], ["O", 0.8045, 0.6104, 0.7969], ["O", 0.8047, 0.0067, 0.5683], ["Al", 0.9708, 0.8163, 0.8423], ["O", 0.273, 0.7597, 0.8355], ["O", 0.4906, 0.9369, 0.116], ["O", 0.4344, 0.5279, 0.5901], ["Si", 0.9789, 0.584, 0.2354], ["Si", 0.9593, 0.8532, 0.1978], ["Al", 0.0921, 0.4147, 0.6166], ["Al", 0.194, 0.5134, 0.3645], ["O", 0.0522, 0.6763, 0.8283], ["O", 0.5814, 0.8837, 0.3176], ["O", 0.7327, 0.3248, 0.2936], ["Si", 0.0274, 0.8215, 0.5932], ["O", 0.0526, 0.9452, 0.5433], ["Si", 0.4997, 0.4509, 0.6859], ["Si", 0.6827, 0.973, 0.6231], ["O", 0.6139, 0.6498, 0.9319], ["O", 0.1557, 0.365, 0.7484], ["O", 0.6016, 0.0867, 0.6268], ["O", 0.412, 0.5762, 0.2874], ["O", 0.2694, 0.8806, 0.0213], ["O", 0.2219, 0.4583, 0.2302], ["O", 0.1854, 0.0474, 0.3801], ["O", 0.8875, 0.1981, 0.6978], ["Si", 0.4954, 0.2087, 0.0534], ["Al", 0.0488, 0.0095, 0.4153], ["O", 0.5209, 0.5199, 0.1015], ["O", 0.4024, 0.6899, 0.0023], ["O", 0.4978, 0.1668, 0.189], ["O", 0.1514, 0.0765, 0.0197], ["O", 0.9962, 0.2129, 0.8932], ["Si", 0.5074, 0.839, 0.2098], ["O", 0.5745, 0.2108, 0.4002], ["Al", 0.8652, 0.1395, 0.5647], ["O", 0.7745, 0.2465, 0.8952], ["Si", 0.2366, 0.1646, 0.3367], ["O", 0.3842, 0.794, 0.2651], ["O", 0.0737, 0.8802, 0.124], ["Si", 0.0163, 0.274, 0.4072], ["O", 0.8499, 0.0423, 0.8637], ["O", 0.965, 0.9495, 0.3051], ["O", 0.8235, 0.3501, 0.0934], ["O", 0.6038, 0.5241, 0.7419], ["Si", 0.6858, 0.5628, 0.8468], ["O", 0.3637, 0.1968, 0.3849], ["O", 0.4066, 0.421, 0.7856], ["Al", 0.2681, 0.455, 0.8114], ["O", 0.755, 0.0982, 0.3036], ["Si", 0.175, 0.7013, 0.7602], ["O", 0.8492, 0.5207, 0.246], ["O", 0.2509, 0.1654, 0.203], ["O", 0.4565, 0.8851, 0.9008], ["O", 0.0444, 0.5557, 0.3598], ["O", 0.3706, 0.2609, 0.022], ["Si", 0.3514, 0.8032, 0.9401], ["Al", 0.954, 0.5894, 0.5036], ["Si", 0.8411, 0.3778, 0.2271], ["Al", 0.0752, 0.3558, 0.8855], ["O", 0.2771, 0.6444, 0.4307], ["Al", 0.1586, 0.4485, 0.0966], ["O", 0.709, 0.4561, 0.9317], ["O", 0.9676, 0.1441, 0.4437], ["O", 0.0774, 0.9022, 0.899], ["O", 0.6956, 0.9212, 0.7512], ["O", 0.2384, 0.5801, 0.7173], ["Si", 0.7133, 0.2098, 0.3655], ["Al", 0.8545, 0.0344, 0.2159], ["O", 0.7143, 0.7243, 0.3986], ["O", 0.1989, 0.4667, 0.5152], ["Si", 0.3921, 0.6911, 0.3589], ["O", 0.8416, 0.8255, 0.9097], ["O", 0.9433, 0.8304, 0.6998]]}, "structure_after_r2scan": {"lattice_angstrom": [[11.758, -0.173, 0.121], [-0.173, 11.857, -0.114], [0.121, -0.114, 11.393]], "sites_fractional": [["O", 0.996, 0.7391, 0.4822], ["O", 0.4828, 0.737, 0.4642], ["O", 0.5108, 0.0984, 0.9701], ["Si", 0.8741, 0.1805, 0.836], ["O", 0.1795, 0.4348, 0.9385], ["Si", 0.1393, 0.9329, 0.006], ["Si", 0.7257, 0.3414, 0.9834], ["O", 0.6236, 0.8821, 0.5535], ["Si", 0.4736, 0.2422, 0.3108], ["O", 0.95, 0.4457, 0.8406], ["O", 0.1515, 0.7692, 0.6429], ["O", 0.6029, 0.2961, 0.0325], ["O", 0.9524, 0.3209, 0.2822], ["O", 0.6681, 0.9509, 0.9836], ["O", 0.8257, 0.5449, 0.4684], ["Si", 0.6034, 0.8085, 0.4375], ["Al", 0.2484, 0.183, 0.0765], ["Si", 0.7677, 0.9391, 0.884], ["O", 0.1317, 0.2783, 0.0849], ["Si", 0.5131, 0.4977, 0.2386], ["O", 0.5668, 0.738, 0.145], ["Al", 0.6058, 0.2182, 0.5727], ["Al", 0.7368, 0.5906, 0.367], ["Si", 0.5224, 0.6513, 0.0417], ["O", 0.9612, 0.7133, 0.2235], ["O", 0.0041, 0.5428, 0.6263], ["O", 0.932, 0.1197, 0.1401], ["O", 0.0019, 0.3391, 0.5089], ["Al", 0.0293, 0.1697, 0.0449], ["O", 0.8387, 0.8922, 0.1621], ["O", 0.5437, 0.3327, 0.6302], ["O", 0.0415, 0.5198, 0.1171], ["Al", 0.9375, 0.5692, 0.7702], ["O", 0.1491, 0.2543, 0.3496], ["O", 0.7536, 0.2272, 0.5058], ["O", 0.6364, 0.5211, 0.2871], ["Si", 0.5335, 0.9676, 0.9909], ["O", 0.4722, 0.3709, 0.2729], ["Al", 0.2997, 0.5638, 0.5679], ["O", 0.8008, 0.6157, 0.7932], ["O", 0.807, 0.0127, 0.5698], ["Al", 0.9693, 0.812, 0.8409], ["O", 0.2756, 0.7582, 0.8317], ["O", 0.4853, 0.9388, 0.1222], ["O", 0.4334, 0.5201, 0.588], ["Si", 0.9823, 0.5797, 0.2268], ["Si", 0.9596, 0.848, 0.2], ["Al", 0.0858, 0.4193, 0.6012], ["Al", 0.1959, 0.521, 0.3596], ["O", 0.0502, 0.6738, 0.8291], ["O", 0.5771, 0.8874, 0.3247], ["O", 0.7347, 0.3215, 0.2954], ["Si", 0.0292, 0.819, 0.5917], ["O", 0.047, 0.9475, 0.558], ["Si", 0.495, 0.4476, 0.6873], ["Si", 0.6863, 0.9797, 0.6306], ["O", 0.6099, 0.6516, 0.931], ["O", 0.1466, 0.3669, 0.7302], ["O", 0.6075, 0.0906, 0.6372], ["O", 0.4243, 0.5773, 0.3065], ["O", 0.2667, 0.8862, 0.0164], ["O", 0.2309, 0.4662, 0.2251], ["O", 0.1914, 0.0486, 0.4068], ["O", 0.903, 0.1968, 0.7003], ["Si", 0.4973, 0.2085, 0.0544], ["Al", 0.0517, 0.0082, 0.4256], ["O", 0.5056, 0.5269, 0.0994], ["O", 0.3982, 0.6972, 0.0033], ["O", 0.5073, 0.1725, 0.1931], ["O", 0.1474, 0.0749, 0.0135], ["O", 0.993, 0.2278, 0.9062], ["Si", 0.5043, 0.8417, 0.2143], ["O", 0.5757, 0.2125, 0.4068], ["Al", 0.8678, 0.1445, 0.5634], ["O", 0.7695, 0.2549, 0.8824], ["Si", 0.2427, 0.1533, 0.3381], ["O", 0.3825, 0.7905, 0.2699], ["O", 0.0668, 0.8777, 0.1135], ["Si", 0.0191, 0.2669, 0.3912], ["O", 0.8522, 0.0536, 0.8798], ["O", 0.9739, 0.9448, 0.3097], ["O", 0.8218, 0.3469, 0.0868], ["O", 0.6001, 0.52, 0.7434], ["Si", 0.6832, 0.565, 0.8468], ["O", 0.3627, 0.2063, 0.3874], ["O", 0.397, 0.4209, 0.7874], ["Al", 0.258, 0.4497, 0.8043], ["O", 0.7551, 0.0957, 0.3091], ["Si", 0.1738, 0.7008, 0.7591], ["O", 0.8546, 0.5157, 0.2409], ["O", 0.2673, 0.1197, 0.2051], ["O", 0.4602, 0.8868, 0.9006], ["O", 0.047, 0.5571, 0.3538], ["O", 0.3712, 0.2517, 0.0293], ["Si", 0.3511, 0.8073, 0.9387], ["Al", 0.9574, 0.5992, 0.4906], ["Si", 0.8417, 0.3756, 0.2235], ["Al", 0.0587, 0.3626, 0.8628], ["O", 0.2751, 0.647, 0.4363], ["Al", 0.1579, 0.4307, 0.0995], ["O", 0.7106, 0.4639, 0.9346], ["O", 0.9689, 0.1407, 0.4375], ["O", 0.0818, 0.8991, 0.8848], ["O", 0.702, 0.9313, 0.7608], ["O", 0.2335, 0.5787, 0.7158], ["Si", 0.7141, 0.2085, 0.3679], ["Al", 0.8573, 0.0265, 0.2261], ["O", 0.7027, 0.727, 0.3985], ["O", 0.2008, 0.464, 0.5056], ["Si", 0.3927, 0.6945, 0.368], ["O", 0.8456, 0.8372, 0.9157], ["O", 0.9369, 0.8059, 0.6955]]}, "run_times": ["r²SCAN and HSE06 on the channel in our DFT code, 2 runs (3 to 12 atoms): 24 to 45 s each on 16 vCPUs (AMD EPYC, Intel Xeon).", "melt, quench and vibrations of the glass with PET-MAD, 6 runs (112 atoms): 2,626 to 3,510 s each on 4 vCPUs (AMD EPYC).", "r²SCAN relaxation of the glass in our DFT code, 6 runs (112 atoms): 91 to 248 s each on 16 vCPUs (AMD EPYC, Intel Xeon).", "levels of the glass in our DFT code, once with HSE06 and twice with dielectric-dependent PBE0, 6 runs (112 atoms): 170 to 353 s each on 16 vCPUs (AMD EPYC, Intel Xeon).", "melt and quench of the film with PET-MAD, 16 runs (152 atoms): 1,633 to 2,027 s each on 4 vCPUs (AMD EPYC).", "relaxation of the sheet on the film with PET-MAD and D3, 16 runs (188 atoms): 187 to 802 s each on 4 vCPUs (AMD EPYC, Intel Xeon).", "r²SCAN+rVV10 relaxation of the stack in our DFT code, 16 runs (188 atoms): 64 to 262 s each on 16 vCPUs (AMD EPYC, Intel Xeon)."]}